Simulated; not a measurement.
{"material": "amorphous La₄₄Ta₂₅Si₂₁Hf₁₀ oxide", "family": "amorphous high-κ oxides", "design": {"base": "La", "second": "Si", "second_percent": 21, "third": "Ta", "third_percent": 25, "fourth": "Hf", "fourth_percent": 10, "nitrogen": 0}, "nominal_atomic_percent": {"Hf": 3.44, "La": 15.15, "O": 65.58, "Si": 7.23, "Ta": 8.61}, "method": "One cell of this glass, which learned potentials quenched from the melt and DFT then relaxed. One cell's values scatter about the glass's. Springs kept the hot anions from pairing. So fast a quench leaves more disorder than a real glass has, and the composition may really crystallise or unmix. VASP then calculated the cells in r²SCAN+rVV10 at one k-point, without spin. A cell counts as relaxed if no force is over 0.15 eV/Å. A learned potential proposes how the ions follow a strain or a field, and directions in which it slides are pinned. That can leave one cell's modulus a fifth too high. The moduli are Voigt's averages, an upper bound. Neighbours are counted within 1.32 times the cation's usual distance to its three nearest anions, and their means are over the cations. The mean bond length averages each kind of bond's median. The formation energy is from the elements' crystals and molecules, whose runs had their own cutoff and k-meshes, with no correction. The electrons' responses are plain r²SCAN's. The spectrum is of independent electrons on a finer mesh, with the empty bands raised by HSE06's shift. Tauc's line is fitted where α is 30,000 to 200,000 per cm, and no gap is given where it ends well below the cells' lowest transitions. The index is at 633 nm, from ε∞ in a finite field, with that spectrum's dispersion.", "check_against_measurements": {"summary": "Against measurements on dense films and bulk glasses of oxides and oxynitrides, this method's mean error, and its root-mean-square error in a change, were: density 1% low and 5% (45 cases); Young's modulus 18% low and 21% (29 cases); index 1% high and 3% (34 cases); dielectric constant κ 3% low and 37% (76 cases); Tauc gap 13% low and 23% (31 cases, and 1 with no value). Over amorphous materials of all sorts, they were 1% high and 2% for 50 bond lengths, and 1% high and 13% for 53 coordination numbers. No formation energy or thermal conductivity was compared.", "properties": {"density": {"bar": "met", "least_change_taken_as_resolved": "12%"}, "Young's modulus": {"bar": "missed, with an error in a change of 21% (23% among films), against a bar of 11% and 64% for predicting no change", "least_change_taken_as_resolved": "26%"}, "refractive index": {"bar": "missed, with an error in a change of 4.1% among films, against a bar of 3.5% and 19% for predicting no change", "least_change_taken_as_resolved": "7%"}, "dielectric constant κ": {"bar": "missed, with an error in a change of 37% (45% among films), against a bar of 15% and 90% for predicting no change", "least_change_taken_as_resolved": "57%"}, "Tauc gap": {"bar": "missed, with an error in a change of 23%, against a bar of 9% and 39% for predicting no change", "least_change_taken_as_resolved": "26%"}, "mean bond length": {"bar": "missed, with an error in a change of 2.7% among films, against a bar of 2% and 22% for predicting no change", "least_change_taken_as_resolved": "4%"}, "mean coordination number": {"bar": "missed, with an error in a change of 13% (15% among films), against a bar of 10% and 69% for predicting no change", "least_change_taken_as_resolved": "17%"}}}, "known_limit": "In the comparison with measurements, five of nine films with much La or Zr had a calculated κ of 1.6 to 1.8 times the measured one, though two of LaLuO₃ had a third too little. So a rise in κ that comes from adding either may not be real.", "atoms_in_the_cell": {"Hf": 3, "La": 15, "O": 67, "Si": 8, "Ta": 9}, "density_g_per_cm3": 6.217, "youngs_modulus_gpa": 72.447, "mean_coordination": 6.029, "mean_bond_length_angstrom": 2.211, "formation_energy_ev_per_atom": -3.431, "static_dielectric_constant": 18.839, "refractive_index": 1.948, "tauc_gap_ev": 5.444, "bulk_modulus_gpa": 71.595, "shear_modulus_gpa": 27.208, "electronic_dielectric_constant": 3.686, "hse06_gap_between_levels_at_gamma_ev": 5.059, "failures": [], "structure_from_the_learned_potential": {"cubic_cell_side_angstrom": 11.323, "positions_angstrom": {"Hf": [[7.561, 9.126, 5.628], [0.495, 8.78, 2.802], [8.142, 2.569, 8.231]], "La": [[2.995, 1.966, 0.17], [3.777, 0.398, 5.265], [9.274, 10.457, 8.692], [8.438, 7.284, 0.148], [10.456, 7.299, 6.076], [6.26, 4.485, 2.049], [11.259, 3.09, 9.873], [0.389, 7.732, 10.616], [2.721, 7.044, 4.995], [4.071, 7.006, 11.043], [3.957, 3.092, 7.843], [8.639, 0.344, 3.561], [6.51, 5.719, 5.552], [0.896, 2.13, 3.665], [5.295, 11.032, 9.834]], "O": [[11.195, 9.169, 4.643], [5.116, 3.931, 3.827], [9.827, 7.634, 8.687], [1.282, 9.503, 0.954], [11.268, 3.531, 5.733], [1.544, 0.079, 4.965], [9.577, 9.696, 6.464], [2.45, 9.162, 3.319], [2.813, 0.978, 7.322], [1.694, 0.41, 1.899], [0.209, 4.615, 2.018], [10.515, 7.652, 1.593], [5.721, 6.476, 7.836], [2.385, 3.024, 2.18], [5.438, 1.674, 6.402], [11.21, 1.65, 0.506], [6.704, 9.559, 3.762], [8.599, 5.627, 6.988], [10.954, 5.005, 7.984], [6.35, 11.279, 0.952], [0.33, 11.283, 7.67], [5.804, 8.068, 5.787], [8.986, 3.906, 9.412], [9.01, 0.136, 0.956], [7.72, 4.292, 4.211], [4.09, 5.146, 1.253], [3.582, 10.803, 0.088], [1.931, 6.685, 0.831], [1.237, 5.83, 6.21], [9.627, 1.454, 8.916], [10.697, 10.541, 2.526], [7.779, 9.141, 1.529], [1.891, 4.057, 11.118], [7.387, 11.248, 5.752], [10.683, 10.062, 10.62], [4.903, 5.137, 9.899], [10.061, 5.429, 4.417], [2.99, 2.699, 4.942], [8.718, 5.679, 1.881], [5.228, 2.326, 1.169], [1.027, 8.753, 6.963], [6.459, 3.955, 8.143], [6.721, 1.431, 3.141], [6.317, 6.999, 0.926], [9.758, 2.572, 3.51], [5.01, 8.658, 9.503], [4.502, 8.841, 1.726], [10.331, 0.651, 5.118], [1.5, 1.21, 9.672], [5.767, 6.757, 3.462], [10.243, 5.899, 10.558], [8.585, 2.697, 6.352], [7.275, 8.999, 7.71], [4.442, 1.773, 9.624], [2.219, 7.626, 9.22], [4.324, 0.24, 2.669], [7.623, 10.021, 10.416], [4.029, 5.048, 5.84], [3.546, 8.396, 7.049], [1.669, 3.593, 7.838], [7.483, 6.039, 9.628], [2.686, 5.115, 3.635], [0.587, 6.955, 3.638], [2.435, 10.176, 8.751], [5.248, 10.543, 7.205], [8.454, 7.574, 4.94], [7.091, 0.757, 8.29]], "Si": [[7.765, 10.501, 0.611], [3.684, 4.117, 4.511], [6.339, 0.428, 6.866], [0.721, 4.444, 6.867], [1.78, 0.322, 8.369], [2.26, 8.715, 8.019], [6.162, 5.337, 8.951], [5.655, 1.05, 2.031]], "Ta": [[9.33, 3.679, 4.912], [5.466, 8.402, 7.682], [0.008, 10.643, 5.852], [6.107, 8.266, 2.462], [2.992, 10.314, 1.781], [9.334, 5.759, 8.751], [2.245, 4.847, 1.512], [10.437, 5.942, 2.624], [11.138, 11.161, 0.782]]}}, "structure_relaxed_by_dft": {"cubic_cell_side_angstrom": 11.398, "positions_angstrom": {"Hf": [[7.619, 9.156, 5.64], [0.493, 8.863, 2.821], [8.202, 2.563, 8.232]], "La": [[2.862, 1.899, 0.294], [3.799, 0.652, 5.178], [9.264, 10.516, 8.669], [8.467, 7.28, 0.081], [10.539, 7.335, 6.077], [6.268, 4.409, 2.13], [11.341, 3.056, 9.924], [0.408, 7.705, 10.693], [2.685, 7.161, 5.036], [4.127, 7.048, 11.124], [4.002, 3.109, 8.033], [8.703, 0.466, 3.745], [6.511, 5.778, 5.556], [0.836, 2.128, 3.85], [5.2, 11.105, 9.9]], "O": [[11.387, 9.159, 4.713], [5.106, 3.957, 3.919], [9.83, 7.554, 8.48], [1.225, 9.83, 1.055], [11.317, 3.605, 5.883], [1.655, 11.329, 5.183], [9.579, 9.805, 6.369], [2.472, 9.071, 3.298], [2.849, 1.063, 7.338], [2.255, 0.487, 2.586], [0.152, 4.767, 1.88], [10.571, 7.748, 1.577], [5.844, 6.586, 7.795], [2.192, 3.113, 2.224], [5.436, 1.724, 6.488], [0.178, 1.347, 0.557], [7.095, 9.492, 3.684], [8.886, 5.209, 6.908], [11.155, 4.975, 8.205], [6.385, 0.047, 0.821], [0.338, 11.388, 7.729], [5.754, 8.24, 5.752], [9.067, 3.864, 9.476], [9.018, 0.104, 0.911], [7.748, 4.299, 4.301], [4.087, 5.118, 1.207], [3.574, 10.913, 0.239], [1.965, 6.769, 0.803], [1.193, 5.916, 6.285], [9.649, 1.412, 8.978], [10.701, 10.606, 2.599], [7.747, 9.186, 1.322], [1.857, 4.06, 11.184], [7.239, 11.29, 5.721], [10.569, 9.882, 10.662], [4.933, 5.249, 9.845], [10.121, 5.488, 4.412], [2.917, 2.869, 4.983], [8.722, 5.788, 1.879], [5.041, 2.276, 1.312], [0.971, 8.873, 7.108], [6.526, 4.014, 8.136], [6.963, 1.623, 2.906], [6.337, 7.011, 0.885], [9.865, 2.671, 3.683], [5.026, 8.687, 9.521], [4.62, 8.885, 1.812], [10.568, 0.628, 5.097], [1.53, 1.323, 9.648], [5.919, 6.737, 3.447], [10.249, 5.975, 10.543], [8.652, 2.493, 6.338], [7.283, 9.125, 7.709], [4.398, 1.776, 9.805], [2.227, 7.779, 9.335], [4.751, 0.012, 2.849], [7.611, 10.203, 10.349], [4.008, 5.24, 5.83], [3.512, 8.461, 7.113], [1.792, 3.664, 7.86], [7.576, 6.047, 9.581], [2.72, 5.248, 3.592], [0.555, 7.008, 3.602], [2.485, 10.328, 8.798], [5.211, 10.638, 7.33], [8.383, 7.422, 5.253], [7.108, 0.79, 8.306]], "Si": [[7.745, 10.592, 0.497], [3.656, 4.263, 4.541], [6.299, 0.43, 6.924], [0.766, 4.507, 6.97], [1.813, 0.393, 8.369], [2.26, 8.843, 8.107], [6.214, 5.422, 8.913], [5.762, 1.038, 2.02]], "Ta": [[9.36, 3.791, 5.102], [5.465, 8.527, 7.672], [0.073, 10.652, 5.935], [6.249, 8.255, 2.434], [3.162, 10.393, 1.99], [9.421, 5.697, 8.731], [2.225, 4.887, 1.492], [10.467, 6.022, 2.624], [10.977, 11.031, 0.751]]}}, "run_times": ["melt and quench on the learned potential PET-MAD-S 1.6 (with VASP's single points, to correct its pressure), 6 runs (99 to 104 atoms): 5,934 to 18,921 s each on 4 vCPUs (AMD EPYC).", "r²SCAN+rVV10 relaxation in VASP, 6 runs (99 to 104 atoms): 708 to 1,918 s each on 16 vCPUs (AMD EPYC, Intel Xeon).", "r²SCAN response to a field in VASP, 4 runs (99 to 102 atoms): 2,099 to 3,926 s each on 16 vCPUs (AMD EPYC).", "r²SCAN+rVV10 force constants in VASP, 4 runs (99 to 102 atoms): 830 to 1,590 s each on 16 vCPUs (AMD EPYC, Intel Xeon).", "r²SCAN+rVV10 elastic constants in VASP, 6 runs (99 to 104 atoms): 1,556 to 3,344 s each on 16 vCPUs (AMD EPYC, Intel Xeon).", "HSE06 levels in VASP, 4 runs (99 to 102 atoms): 314 to 692 s each on 16 vCPUs (AMD EPYC, Intel Xeon).", "r²SCAN optical spectrum in VASP, 4 runs (99 to 102 atoms): 845 to 1,421 s each on 16 vCPUs (AMD EPYC, Intel Xeon).", "r²SCAN response to a field in VASP (again, by damped steps, as the Born charges had missed their sum rule) (102 atoms): 3,225 s on 16 vCPUs (AMD EPYC)."]}